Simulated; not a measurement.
{"formula": "RbTlSb", "space_group": "C2/m", "property": "Mössbauer parameters", "of": {"nucleus": "121Sb"}, "method": {"name": "r²SCAN+rVV10", "program": "dft", "known_error": "In our tests its isomer shifts missed 16 measured ones by 0.5 mm/s on average, and its quadrupole couplings missed 83 measured ones of various elements, three of them Sb's, by 10% in the median."}, "notes": ["The parameters are for atoms at rest. Velocities are for the γ ray of 37.13 keV. The coupling is eQVzz, for the ground level's tabulated quadrupole moment Q of −543 mb (Stone, IAEA, INDC(NDS)-0833, 2021).", "The isomer shift is against InSb, from the density at the nucleus by a straight line that is fitted to the measured shifts of 16 sites. In our tests that line put InSb itself at +0.47 mm/s, and not at zero. How well it ranks similar crystals hasn't been tested.", "Spin–orbit coupling is left out, which can move the gradients at and beside Tl and Sb. In our tests it moved some heavy elements' by next to nothing, and Bi's in Bi₂Se₃ by over half."], "structure": {"cell": {"a": 12.744, "b": 5.14, "c": 8.587, "beta": 129.01}, "sites": [["Rb", "4i", 0.0635, 0, 0.3252], ["Tl", "4i", 0.3231, 0, 0.2233], ["Sb", "4i", 0.3521, 0, 0.8784]], "relaxed_in": "r²SCAN+rVV10", "starting_structure": "a calculated one from the Alexandria database"}, "values": {"sites": {"Sb": {"isomer_shift_mm_per_s": -0.73, "quadrupole_coupling_mm_per_s": -12.78, "Vzz_1e21_V_per_m2": 29.2, "asymmetry": 0.5, "Vzz_axis": "towards a neighbouring Sb"}}}, "ground_state": {"method": "r²SCAN+rVV10", "program": "dft", "energy_above_hull_meV_per_atom": 20, "magnetic_order": "none"}, "notes_on_the_results": {"notes": ["By Löwdin's projections, Sb's valence shell holds 1.64 s and 3.68 p electrons, of which the p orbital along the axis of Vzz holds 1.00 electrons, and the two across it 1.34 each on average. These counts move charge from anions to cations, so they compare only between sites with like neighbours, and to about 0.03 electron. In our tests such counts followed large changes of a gradient, but not always those of about 10%. In a few test crystals an s electron was worth about −19 mm/s of shift, and a p electron +1."]}, "run_times": {"this_property": ["r²SCAN+rVV10 single point with electric field gradients, 2 runs (6 atoms): 9 s (1,080 k-points) and 13 s (1,792 k-points) on 16 vCPUs (AMD EPYC).", "r²SCAN+rVV10 single point (6 atoms, 400 k-points): 7 s on 16 vCPUs (AMD EPYC).", "Together these used 7.7 vCPU-minutes."]}}